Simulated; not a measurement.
{"series": "Ions by the loss of CO from Ru(CO)3X2, in the gas", "what_changes": "the ligand X", "about": "These values are gathered from the members' own records, and the series may have further members that aren't given here. A pair of members is compared in the methods that have both. The methods disagree on it if two put it in opposite orders, each by more than any stated margin, and it's otherwise too close to tell if one is within that margin. Signs are counted likewise. A percentage is null where the mean size is within the margin. Agreement between methods doesn't show that they're right.", "quantities": [{"quantity": "the threshold at 0 K of dissociative ionisation, in eV", "methods_and_checks": ["A threshold is the least energy that an electron has to bring for the parts at rest, with no barrier or resonance calculated, and a negative one means that the step gives out energy. Single points in PySCF, in a triple-zeta basis with diffuse functions (quadruple zeta for CCSD(T)), on ωB97X-D3(BJ) structures, with a shared spin–orbit shift and, unless the value is vertical, zero-point energy. A member may never have been made. Each ion has the lowest form that any start reached. Other isomers weren't searched for, and may lie lower. The check that follows covers only the members that are marked as within it. On 16 measured thresholds of dissociative ionisation (of halomethanes, three hydrides and three carbonyls), ωB97M-V is off by a mean of 0.25 eV (2.1%), which passes the limit of 3% that was set beforehand, as do its trends."], "members": [{"member": "e⁻ + RuH2(CO)3 → RuH2(CO)2⁺ (rearranged) + CO + 2 e⁻ (X = H)", "note": "RuH2(CO)2⁺ has 1 new H–H contact at a bonding distance (0.93 Å). So this value isn't comparable with an intact ion's. ωB97M-V is 0.38 eV from CCSD(T) for this value, so the main value is unsure.", "ωB97M-V": 9.43, "PBE0-D3(BJ)": 9.87, "r²SCAN-D4": 10.2, "B2GP-PLYP-D3(BJ)": 10.05, "CCSD(T)": 9.81}, {"member": "e⁻ + RuCl2(CO)3 → RuCl2(CO)2⁺ + CO + 2 e⁻ (X = Cl)", "note": "The methods disagree on the spin of RuCl2(CO)2⁺: the quartet is lower in ωB97M-V, by up to 0.07 eV. The relaxed RuCl2(CO)2⁺ is taken as the doublet in every method.", "ωB97M-V": 10.62, "PBE0-D3(BJ)": 10.75, "r²SCAN-D4": 10.78, "B2GP-PLYP-D3(BJ)": 10.86}, {"member": "e⁻ + RuBr2(CO)3 → RuBr2(CO)2⁺ + CO + 2 e⁻ (X = Br)", "note": "The quartet of RuBr2(CO)2⁺ lies too close to its doublet to be sure of its spin.", "ωB97M-V": 10.29, "PBE0-D3(BJ)": 10.37, "r²SCAN-D4": 10.38, "B2GP-PLYP-D3(BJ)": 10.4}, {"member": "e⁻ + RuI2(CO)3 → RuI2(CO)2⁺ + CO + 2 e⁻ (X = I)", "ωB97M-V": 9.8, "PBE0-D3(BJ)": 9.73, "r²SCAN-D4": 9.64, "B2GP-PLYP-D3(BJ)": 9.67}], "agreement": {"margin": 0.05, "all methods": {"on_each_member's_sign": {"agree": 4, "disagree": 0}, "on_each_pair's_order": {"agree": 5, "disagree": 1}}, "PBE0-D3(BJ) against ωB97M-V": {"on_each_member's_sign": {"agree": 4, "disagree": 0}, "on_each_pair's_order": {"agree": 5, "disagree": 1}, "mean_difference": 0.145, "mean_absolute_difference_as_percent_of_the_mean_size": 1.8, "mean_absolute_difference_in_changes_between_members_as_percent_of_their_mean_size": 38.9}, "r²SCAN-D4 against ωB97M-V": {"on_each_member's_sign": {"agree": 4, "disagree": 0}, "on_each_pair's_order": {"agree": 5, "disagree": 1}, "mean_difference": 0.215, "mean_absolute_difference_as_percent_of_the_mean_size": 2.9, "mean_absolute_difference_in_changes_between_members_as_percent_of_their_mean_size": 70.4}, "B2GP-PLYP-D3(BJ) against ωB97M-V": {"on_each_member's_sign": {"agree": 4, "disagree": 0}, "on_each_pair's_order": {"agree": 5, "disagree": 1}, "mean_difference": 0.21, "mean_absolute_difference_as_percent_of_the_mean_size": 2.7, "mean_absolute_difference_in_changes_between_members_as_percent_of_their_mean_size": 58.6}}}, {"quantity": "the threshold at 0 K of dissociative attachment, with the electron on what remains, in eV", "methods_and_checks": ["A threshold is the least energy that an electron has to bring for the parts at rest, with no barrier or resonance calculated, and a negative one means that the step gives out energy. Single points in PySCF, in a triple-zeta basis with diffuse functions (quadruple zeta for CCSD(T)), on ωB97X-D3(BJ) structures, with a shared spin–orbit shift and, unless the value is vertical, zero-point energy. A member may never have been made. Each ion has the lowest form that any start reached. Other isomers weren't searched for, and may lie lower. Thresholds of attachment aren't checked against measurements."], "members": [{"member": "e⁻ + RuH2(CO)3 → RuH2(CO)2⁻ + CO (X = H)", "ωB97M-V": 0.07, "PBE0-D3(BJ)": 0.2, "r²SCAN-D4": 0.19, "B2GP-PLYP-D3(BJ)": 0.14, "CCSD(T)": 0.08}, {"member": "e⁻ + RuCl2(CO)3 → RuCl2(CO)2⁻ + CO (X = Cl)", "ωB97M-V": -2.01, "PBE0-D3(BJ)": -1.78, "r²SCAN-D4": -1.69, "B2GP-PLYP-D3(BJ)": -1.88}, {"member": "e⁻ + RuBr2(CO)3 → RuBr2(CO)2⁻ + CO (X = Br)", "ωB97M-V": -2.04, "PBE0-D3(BJ)": -1.78, "r²SCAN-D4": -1.68, "B2GP-PLYP-D3(BJ)": -1.84}, {"member": "e⁻ + RuI2(CO)3 → RuI2(CO)2⁻ + CO (X = I)", "ωB97M-V": -2.0, "PBE0-D3(BJ)": -1.78, "r²SCAN-D4": -1.74, "B2GP-PLYP-D3(BJ)": -1.79}], "agreement": {"margin": 0.05, "all methods": {"on_each_member's_sign": {"agree": 4, "disagree": 0}, "on_each_pair's_order": {"agree": 3, "disagree": 0, "too_close_to_tell": 3}}, "PBE0-D3(BJ) against ωB97M-V": {"on_each_member's_sign": {"agree": 4, "disagree": 0}, "on_each_pair's_order": {"agree": 3, "disagree": 0, "too_close_to_tell": 3}, "mean_difference": 0.21, "mean_absolute_difference_as_percent_of_the_mean_size": 13.7, "mean_absolute_difference_in_changes_between_members_as_percent_of_their_mean_size": 6.3}, "r²SCAN-D4 against ωB97M-V": {"on_each_member's_sign": {"agree": 4, "disagree": 0}, "on_each_pair's_order": {"agree": 3, "disagree": 0, "too_close_to_tell": 3}, "mean_difference": 0.265, "mean_absolute_difference_as_percent_of_the_mean_size": 17.3, "mean_absolute_difference_in_changes_between_members_as_percent_of_their_mean_size": 12.3}, "B2GP-PLYP-D3(BJ) against ωB97M-V": {"on_each_member's_sign": {"agree": 4, "disagree": 0}, "on_each_pair's_order": {"agree": 3, "disagree": 0, "too_close_to_tell": 3}, "mean_difference": 0.152, "mean_absolute_difference_as_percent_of_the_mean_size": 10.0, "mean_absolute_difference_in_changes_between_members_as_percent_of_their_mean_size": 7.7}}}]}